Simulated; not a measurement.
{"formula": "Mg3CoPd2In3", "space_group": "P-62m", "property": "plasma frequency and Fermi velocity", "method": {"name": "r²SCAN", "program": "The DFT code and BoltzTraP2 26.3.1", "known_error": "In our tests on 28 metals, its plasma frequencies missed the measured ones by 13% in the median and were mostly too high, most of all in the magnets Fe and FeSn, at 1.7 and 2.6 times the measured."}, "notes": ["BoltzTraP2 interpolated the bands from 5836 irreducible k-points. The sums over the Fermi surface are at 300 K, without spin–orbit coupling, averaged over magnetic domains. The plasma frequency is Drude's, unscreened. All electrons are taken to have one mean free path λ, which isn't calculated. Correlations that make electrons heavier are left out.", "These are the figures of the magnetic order that is given, and can change much with that order.", "The remaining notes are on the crystal's structure and ground state.", "r²SCAN puts the magnetic metals Cr, Fe and Co too low in energy beside many of their compounds, so one that has been made can seem unstable, most of all where that element is among its competing phases.", "r²SCAN can give a metal moments that are too large, or that the real one lacks, and can choose the wrong order."], "caution": "The crystal's structure or ground state is in some doubt; see the notes after the results.", "structure": {"cell": {"a": 7.644, "c": 3.22}, "sites": [["Mg", "3f", 0.3897, 0, 0], ["Co", "1a", 0, 0, 0], ["Pd", "2d", "1/3", "2/3", 0.5], ["In", "3g", 0.724, 0, 0.5]], "relaxed_in": "r²SCAN", "starting_structure": "a calculated one from the Alexandria database"}, "values": {"plasma_frequency_eV": 3.54, "rms_fermi_velocity_1e5_m_per_s": 5.08, "resistivity_times_mean_free_path_1e-16_ohm_m2": 22.1, "lowest_plasma_frequency_eV": 3.46, "highest_plasma_frequency_eV": 3.7, "resistivity_times_mean_free_path_along_best_axis_1e-16_ohm_m2": 19.4, "resistivity_times_mean_free_path_along_worst_axis_1e-16_ohm_m2": 23.7}, "ground_state": {"method": "r²SCAN", "program": "dft", "energy_above_hull_meV_per_atom": 66, "magnetic_order": "antiferromagnetic"}, "notes_on_the_results": {"notes": ["The plasma frequency is 3.46 eV in the ab plane and 3.70 along c, with a root mean square of 3.54. On their own k-mesh, these sums have 0.34 states per eV and atom at the Fermi level.", "The resistivity times λ is 23.7 × 10⁻¹⁶ Ω m² in the ab plane and 19.4 along c, with a harmonic mean of 22.1.", "The remaining notes are on the crystal's structure and ground state.", "In its magnetic order, a distortion shifts atoms by up to 0.01 Å, which is averaged out in the structure that is given."]}, "run_times": {"this_property": ["r²SCAN single point with band energies, 28 runs (18 atoms, 512 k-points, spin-polarised): from 96 s (bands at 48 k-points) to 4.4 min (bands at 320 k-points) on 16 vCPUs (AMD EPYC), summing to 90 min.", "BoltzTraP2, band interpolation and Boltzmann transport, 5 runs (18 atoms, 18 bands): from 4 s (48 irreducible k-points) to 30 s (2,226 irreducible k-points) on 4 vCPUs (Intel Xeon), summing to 56 s.", "BoltzTraP2, band interpolation and Boltzmann transport (18 atoms, 18 bands, 5,836 irreducible k-points): 2.6 min on 32 vCPUs (AMD EPYC).", "Together these used 26 vCPU-hours."]}}